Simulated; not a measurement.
{"formula": "LaRhO3", "space_group": "Cmcm", "property": "relaxed structure and formation energy", "method": {"name": "r²SCAN", "program": "dft", "known_error": "On oxides and halides in our tests, it missed measured formation enthalpies by 0.07 eV per atom and volumes by 1% on average. Its competing phases and elements may have used any of our builds. Put on one zero, their energies agreed within 0.13 meV per atom in nine of ten, but about one magnetic run in fifty ended in another state."}, "notes": ["A learned potential took the relaxation's first steps, and DFT finished it. No distortion of lower symmetry was looked for, except any that an order of spins or orbitals brings, so the crystal may be unstable against one.", "The hull is built from a list of measured and predicted phases of these elements, in the same method. Most of those were relaxed by a learned potential and then loosely by DFT, which in a few left the potential's cell as it was.", "In our tests the cohesive energies of 22 transition metals missed by 0.4 eV per atom on average, and a compound carries its elements' errors in proportion.", "A label such as O1 counts that element's sites, in the structure's order.", "The formation energy is relative to double hcp La, fcc Rh and O₂ molecules."], "caution": "Some of these results are doubtful; see the notes after them.", "structure": {"cell": {"a": 3.313, "b": 9.733, "c": 7.65}, "sites": [["La", "4c", 0, 0.2475, 0.25], ["Rh", "4a", 0, 0, 0], ["O", "4c", 0, 0.9242, 0.25], ["O", "8f", 0, 0.3716, 0.5467]], "relaxed_in": "r²SCAN", "before_relaxation": {"source": "a calculated one from the Alexandria database", "space_group": "Cmcm", "cell": {"a": 3.352, "b": 9.817, "c": 7.683}, "sites": [["La", "4c", 0, 0.2476, 0.25], ["Rh", "4a", 0, 0, 0], ["O", "4c", 0, 0.9203, 0.25], ["O", "8f", 0, 0.3709, 0.5474]]}}, "values": {"formation_energy_eV_per_atom": -2.325, "energy_above_hull_meV_per_atom": 65, "cohesive_energy_eV_per_atom": 5.9, "band_gap_eV": 0.9, "gap_is_direct": true, "least_direct_gap_eV": 0.9, "density_g_per_cm3": 7.8, "volume_Å3_per_atom": 12.33, "magnetic_order": "none", "dimensions_of_bonding": 3, "is_polar": false, "nearest_neighbours_Å": {"Rh–O": 2.05, "La–O": 2.39}, "neighbours": {"La": "8 O (2 at 2.39, 4 at 2.55 and 2 at 2.57 Å) and 2 Rh at 3.08 Å [1 more O at 3.15 Å]", "Rh": "6 O (2 at 2.05 and 4 at 2.11 Å) and 2 La at 3.08 Å [RhO₆ octahedron, angles 76 to 104°]", "O1": "2 Rh at 2.05 Å (138° apart) and 2 La at 2.39 Å", "O2": "2 Rh at 2.11 Å (104° apart) and 3 La (2 at 2.55 and 1 at 2.57 Å)"}, "shortest_distances_of_other_pairs_Å": {"La–La": 3.31, "Rh–Rh": 3.31}, "lowest_mixture_of_other_formulas": [{"formula": "LaRh2O5", "space_group": "Pnma", "share_of_atoms": 0.686, "formation_energy_eV_per_atom": -1.848, "structure_is_by_analogy": true}, {"formula": "La2O3", "space_group": "P-3m1", "share_of_atoms": 0.286, "formation_energy_eV_per_atom": -3.683, "structure_is_from": "the Materials Project"}, {"formula": "Rh", "share_of_atoms": 0.029}], "energy_above_that_mixture_meV_per_atom": -5}, "measured": ["Measured on LaRhO3 (Pnma): band gap 1.35 eV.", "Measured on LaRhO3 (Pnma): band gap 1.6 eV.", "Measured on LaRhO3 (perovskite, Pnma): band gap 1.6 eV (approximate value).", "Measured on LaRhO3 (perovskite, Pnma): density 7.866 g/cm³ (from unit-cell volume).", "Measured on LaRhO3 (Pnma): volume 12.43 Å³/atom (294 K, diffraction)."], "notes_on_the_results": {"notes": ["Through its 8 O, La shares faces with 2 La, edges with 4 La and 6 Rh, and corners with 4 Rh. Through its 6 O, Rh shares edges with 6 La and 2 Rh, and corners with 4 La and 2 Rh (Rh–O–Rh 138°).", "The crystal lies 65 meV per atom above another structure of this formula, a measured one (COD 4511446) in space group Pnma. That structure has a formation energy of −2.389 eV per atom and 12.5 Å³ per atom, and is listed with 20 atoms in its primitive cell. On its own mesh of k-points, that structure's gap is 0.8 eV in r²SCAN (a full calculation, which looks between those k-points, may find it up to 1 eV narrower, or closed).", "No moments survive from a start with parallel spins.", "The band gap is direct, at a point near k = (0.56, 0, 0). Here k is in the reciprocal axes of the conventional cell.", "In our tests on compounds of Rh, Ir, Pd, Pt or Au with oxygen or a halogen, so narrow a gap in r²SCAN was typically 45 to 65% narrower than HSE06's, which may itself be too wide."]}, "run_times": {"relaxation_and_ground_state": ["The learned potential PET-MAD, first guess at the structure, which DFT may not use (10 atoms): 10 s on 4 vCPUs (AMD EPYC).", "r²SCAN single point, 3 runs (10 atoms): from 10 s (80 k-points, spin-polarised) to 12 s (288 k-points) on 4 vCPUs (AMD EPYC), summing to 34 s.", "r²SCAN relaxation (10 atoms, 162 k-points, 6 steps): 13 s on 4 vCPUs (AMD EPYC).", "r²SCAN single point with band energies (10 atoms, 192 k-points, bands at 188 k-points): 7 s on 16 vCPUs (AMD EPYC).", "r²SCAN single point with band energies, 2 runs (10 atoms, 192 k-points): 7 s (bands at 10 k-points) and 11 s (bands at 24 k-points) on 4 vCPUs (AMD EPYC).", "Together these used 6.9 vCPU-minutes."]}}